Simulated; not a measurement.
{"formula": "Li2SO4·H2O", "space_group": "P2_1", "property": "a U for most anions' p and metals' d shells, and the gap", "method": {"name": "ACBN0, starting from the crystal as relaxed in r²SCAN", "program": "Octopus 16.4; Quantum ESPRESSO 7.5", "run_in": "PBEsol+U by ACBN0", "as_run": ["Octopus calculated a U, less its J, for each shell below, from its own orbitals and occupations by ACBN0, self-consistently in PBEsol, without spin or spin–orbit coupling and with no atom moved."], "by_quantity": ["band gap: PBEsol with ACBN0's U's"], "in_general": "ACBN0 gives most anions' p shells and most metals' filled or filling d shells a U, from their Hartree–Fock energy, self-consistently in PBEsol without spin–orbit coupling. Its orbitals aren't orthogonalised, which can change gaps by 1 eV. A magnet starts from its ground state's order, and its orbitals' states aren't searched. On 67 crystals, four magnetic, our tests missed measured gaps by 0.5 eV on average, and by up to 2.4. Octopus calculates the U's and the bands, and Quantum ESPRESSO checks the gap with the same U's. Our own scripts read the gaps from them."}, "notes": ["Octopus calculated a U, less its J, for each shell below, from its own orbitals and occupations by ACBN0, self-consistently in PBEsol, without spin or spin–orbit coupling and with no atom moved.", "The band edges were sought on the k-mesh, and at the ground state's own edges and nearest valleys."], "structure": {"cell": {"a": 5.457, "b": 4.82, "c": 8.134, "beta": 107.05}, "sites": [["Li", "2a", 0.0593, 0, 0.3953], ["Li", "2a", 0.1959, 0.5099, 0.0068], ["H", "2a", 0.4719, 0.8927, 0.3149], ["H", "2a", 0.4931, 0.6348, 0.5485], ["S", "2a", 0.209, 0.0122, 0.7919], ["O", "2a", 0.0645, 0.124, 0.621], ["O", "2a", 0.1028, 0.1331, 0.9244], ["O", "2a", 0.1764, 0.7065, 0.79], ["O", "2a", 0.4138, 0.9645, 0.4088], ["O", "2a", 0.4811, 0.0869, 0.8287]], "relaxed_in": "r²SCAN", "starting_structure": "a measured one from the Crystallography Open Database"}, "values": {"band_gap_by_ACBN0_in_eV": 8.71, "mean_U_of_the_most_electronegative_anion's_p_shell_by_ACBN0_in_eV": 8.2}, "notes_on_the_results": {"notes": ["Hubbard U: O1 2p 7.87, O2 2p 7.99, O3 2p 7.92, O4 2p 9.19, O5 2p 8.04 and S 3p 1.68 eV. No other shell gets one. A state counts towards a U by its share on that shell, so the U is smaller, often by half, where the shell's band mixes with another.", "Band gap: those U's give 8.71 eV (Quantum ESPRESSO, which checks it, gives 8.74 eV). It is direct. In plain PBEsol, on the same structure, the gap is 5.80 eV."]}, "run_times": {"this_calculation": ["Octopus, PBEsol ACBN0 self-consistent DFT+U ground state with a second run without U (20 atoms, 32 k-points, 28×32×48 real-space grid): 14 min on 16 vCPUs (Intel Xeon)."]}}